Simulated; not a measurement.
{"property": "how strain changes a point defect's energies", "host": "fcc Rh", "formula": "Rh", "defect": "Re on a site of Rh", "symbol": "Re_Rh", "method": "Plane-wave PAW DFT, in a supercell of 108 sites with 6×6×6 k-points, Methfessel–Paxton smearing of 0.2 eV and the defect's own symmetry, at 0 K and without vibrations, dispersion or spin–orbit coupling. It started on that site and was rattled and relaxed, and no other site was searched. PBEsol relaxed the atoms to 0.005 eV/Å without strain, and to 0.01 at each strain of the series. r²SCAN and RPBE each moved the atoms again, without strain. Each method has its own lattice and elastic constants, and its cutoff's middle is 390 eV in PBEsol, 450 eV in r²SCAN and 390 eV in RPBE. Each relaxed cell was searched for lower electronic states of that symmetry. A strained one starts from the unstrained structure and magnetic order, so another form may come lower under strain. Dipoles come from the stress less the perfect supercell's, averaged over the defect's own symmetry.", "known_error": "On about 4×4×4 k-points the main method (PBEsol, or RPBE in Fe, Co and Ni) missed 63 measured volumes of solutes and vacancies in elemental metals by just over 25% of their mean size on average, with every clear sign right, which narrowly fails a mark that was set beforehand. It was worst in iron and for both vacancies that were checked, whose contractions came out about twice the measured ones. No compound was checked. The series' departures from straight lines depend on the k-mesh, and are unsure.", "definitions": "Strain and stress are positive in tension. The conventional cell's a lies along x and its b in the plane of x and y, and tensors are listed as xx, yy, zz, yz, xz and xy. The elastic dipole is minus the formation energy's slope in the strain, with the atoms' chemical potentials fixed. The relaxation volume is that energy's slope in the pressure, where 1 Å³ is 6.24 meV/GPa. It's the crystal's change of volume at a fixed number of sites. An atom's listed neighbours are only its nearest, and may leave out bonds that are over about a tenth longer. Under biaxial strain the crystal is a film on the named plane with a free face, and under uniaxial stress a bar along the named direction with free sides, both by linear elasticity.", "notes": [], "host_crystal": {"space_group": "Fm-3m", "a_b_c_Å": {"PBEsol": [3.78, 3.78, 3.78], "r²SCAN": [3.8, 3.8, 3.8], "RPBE": [3.853, 3.853, 3.853]}, "volume_per_atom_Å3": {"PBEsol": 13.5, "r²SCAN": 13.72, "RPBE": 14.3}, "bulk_modulus_GPa": {"PBEsol": 296, "r²SCAN": 282, "RPBE": 239}, "elastic_constants_in_PBEsol_GPa": {"C11": 473, "C12": 208, "C44": 214}}, "structure_in_PBEsol": {"point_group_within_0.04_Å": "m-3m", "in_words": "One Re has 12 Rh at 2.65 Å, and lies on a site of Rh, which in the perfect crystal has 12 neighbours at a mean 2.67 Å.", "nearest_atoms_Å": ["Re 0.00 0.00 0.00", "Rh 1.88 1.88 0.00", "Rh 1.88 0.00 1.88", "Rh 1.88 0.00 -1.88", "Rh -1.88 1.88 0.00", "Rh -1.88 -1.88 0.00", "Rh 0.00 -1.88 -1.88", "Rh -1.88 0.00 1.88", "Rh 0.00 1.88 1.88", "Rh 0.00 -1.88 1.88", "Rh 1.88 -1.88 0.00", "Rh -1.88 0.00 -1.88", "Rh 0.00 1.88 -1.88"]}, "Bader_charges_and_volumes_in_PBEsol": "Re +0.63 e and 13.4 Å³", "elastic_dipole_eV": {"PBEsol": [1.6, 1.6, 1.6, 0.0, 0.0, 0.0], "r²SCAN": [1.4, 1.4, 1.4, 0.0, 0.0, 0.0], "RPBE": [0.8, 0.8, 0.8, 0.0, 0.0, 0.0]}, "relaxation_volume_Å3": {"PBEsol": 0.9, "r²SCAN": 0.8, "RPBE": 0.5}, "slopes_of_the_formation_energy": {"meV_per_%_of_biaxial_strain": {"(1 1 1)": {"PBEsol": -24, "r²SCAN": -20, "RPBE": -12}}, "meV_per_%_of_strain_under_uniaxial_stress": {"[1 0 0]": {"PBEsol": -6, "r²SCAN": -5, "RPBE": -3}}}, "agreement_of_the_methods": "Each of the defect's volumes and slopes has 3 methods. Of the 2 that aren't close to zero, they agree on every sign, and their range is a median 45% of the largest size.", "series_in_PBEsol": {"hydrostatic_pressure": {"volume_change_%": [-1.5, 0.0, 1.5], "pressure_GPa": [4.63, 0.0, -4.26], "defect": {"change_in_formation_energy_meV": [26, 0, -22], "mean_distance_from_Re_to_its_12_nearest_Rh_Å": [2.642, 2.653, 2.664]}}, "biaxial_strain_on_(1 1 1)": {"strain_%": [-2.0, -1.0, 0.0, 1.0, 2.0], "stress_GPa": [-14.8, -6.96, 0.0, 6.14, 11.53], "volume_change_per_unit_strain": 1.47, "defect": {"change_in_formation_energy_meV": [60, 26, 0, -21, -38], "mean_distance_from_Re_to_its_12_nearest_Rh_Å": [2.63, 2.642, 2.653, 2.664, 2.674]}}, "uniaxial_stress_along_[1 0 0]": {"strain_%": [-1.0, 0.0, 1.0], "stress_GPa": [-3.49, 0.0, 3.43], "volume_change_per_unit_strain": 0.39, "defect": {"change_in_formation_energy_meV": [7, 0, -6], "mean_distance_from_Re_to_its_12_nearest_Rh_Å": [2.65, 2.653, 2.656]}}}, "run_times": ["PBEsol relaxation, in the DFT code (108 atoms): 32 s on 32 vCPUs (Intel Xeon).", "PBEsol relaxation and search for lower states of the perfect supercell, in the DFT code (108 atoms): 90 s on 32 vCPUs (AMD EPYC).", "PBEsol relaxation and search for lower states, in the DFT code (108 atoms): 327 s on 32 vCPUs (AMD EPYC).", "PBEsol relaxations and searches for lower states under strain of the perfect supercell, in the DFT code, 3 runs (108 atoms): 235 to 547 s each on 32 vCPUs (AMD EPYC).", "PBEsol relaxations and searches for lower states under strain, in the DFT code, 3 runs (108 atoms): 736 to 2,367 s each on 32 vCPUs (AMD EPYC, Intel Xeon).", "r²SCAN relaxation and search for lower states of the perfect supercell, in the DFT code (108 atoms): 166 s on 32 vCPUs (AMD EPYC).", "r²SCAN relaxation and search for lower states, in the DFT code (108 atoms): 493 s on 32 vCPUs (Intel Xeon).", "RPBE relaxation and search for lower states of the perfect supercell, in the DFT code (108 atoms): 82 s on 32 vCPUs (AMD EPYC).", "RPBE relaxation and search for lower states, in the DFT code (108 atoms): 321 s on 32 vCPUs (AMD EPYC)."]}